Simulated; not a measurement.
{"formula": "BaZrV2O8", "space_group": "P-3m1", "property": "Seebeck coefficient against doping and temperature", "of": {"carriers": "electrons"}, "method": {"name": "Boltzmann equation at a constant relaxation time, on HSE06's bands with spin–orbit coupling, as our own script fitted them to its levels and r²SCAN's", "program": "The DFT code and BoltzTraP2 26.3.1", "known_error": "In our only tests with gaps over 1 eV in r²SCAN, on three oxides and TiCoSb, whose gaps reach 2.2 eV, it fell short of all 14 measured coefficients, typically by a third."}, "notes": ["BoltzTraP2 interpolated the bands from 60 k-points that symmetry leaves distinct, and misses further points near the edges by about 1 meV.", "Each mass is that of one parabolic band with as many electrons and the same conductivity or Seebeck coefficient.", "The values without an axis are for grains of all orientations side by side.", "While one sign of carrier conducts, the coefficient depends on how the relaxation time changes with energy, and not on its length. The second set of values has scattering in proportion to the density of states, which in doped crystals missed measurements by more, nearly always falling short, and sometimes had the wrong sign.", "The highest power factor is sought among the dopings of 10¹⁷ to 10²¹ per cm³ that give the coefficient the carriers' own sign, and leave the Fermi level within 0.5 eV of the gap.", "Doping only moves the Fermi level in the static crystal's bands, which is crude at 10²¹ per cm³. Phonon drag and polarons are left out, and whether the crystal can be so doped or so heated isn't calculated.", "The remaining notes are on the crystal's structure and ground state.", "In our tests on thirteen oxides of pentavalent V, the gap in r²SCAN was from 13% narrower than the measured one to 30% wider, and more often wider."], "structure": {"cell": {"a": 5.627, "c": 7.311}, "sites": [["Ba", "1a", 0, 0, 0], ["Zr", "1b", 0, 0, 0.5], ["V", "2d", "1/3", "2/3", 0.2462], ["O", "2d", "1/3", "2/3", 0.0217], ["O", "6i", 0.1648, 0.8352, 0.3196]], "relaxed_in": "r²SCAN", "starting_structure": "a calculated one, made by putting other elements into a structure from the Materials Project or the Crystallography Open Database and relaxing it with the learned potential PET-OMat"}, "values": {"net_doping_per_cm3": [1e+18, 1e+19, 1e+20, 1e+21], "seebeck_coefficient_microvolt_per_K": {"300 K": [-573, -377, -198, -69], "600 K": [-683, -485, -291, -121], "900 K": [-738, -540, -343, -159]}, "seebeck_coefficient_with_scattering_by_density_of_states_microvolt_per_K": {"300 K": [-481, -287, -121, -39], "600 K": [-600, -403, -215, -71], "900 K": [-665, -467, -273, -101]}, "seebeck_coefficient_by_axis_microvolt_per_K": {"a": {"300 K": [-577, -381, -202, -73], "600 K": [-689, -491, -297, -126], "900 K": [-743, -545, -348, -163]}, "c": {"300 K": [-550, -353, -169, -10], "600 K": [-627, -429, -233, -48], "900 K": [-671, -472, -275, -86]}}, "conductivity_over_relaxation_time_1e18_per_ohm_m_s": {"300 K": [0.021, 0.21, 2.1, 17], "600 K": [0.019, 0.18, 1.8, 16], "900 K": [0.016, 0.16, 1.6, 14]}, "conductivity_over_relaxation_time_by_axis_1e18_per_ohm_m_s": {"a": {"300 K": [0.028, 0.28, 2.7, 24], "600 K": [0.025, 0.25, 2.5, 22], "900 K": [0.022, 0.22, 2.2, 20]}, "c": {"300 K": [0.0088, 0.087, 0.8, 3.4], "600 K": [0.0055, 0.055, 0.51, 2.7], "900 K": [0.0035, 0.035, 0.33, 2.1]}}, "fermi_level_above_the_conduction_band_bottom_eV": {"300 K": [-0.1, -0.04, 0.03, 0.16], "600 K": [-0.27, -0.15, -0.03, 0.14], "900 K": [-0.47, -0.29, -0.11, 0.11]}, "conductivity_mass_in_electron_masses": {"300 K": [1.3, 1.3, 1.4, 1.6], "600 K": [1.5, 1.5, 1.6, 1.8], "900 K": [1.8, 1.8, 1.8, 2.0]}, "seebeck_mass_in_electron_masses": {"300 K": [1.9, 1.9, 2.0, 2.4], "600 K": [2.2, 2.2, 2.2, 2.3], "900 K": [2.2, 2.2, 2.2, 2.2]}, "highest_power_factor_over_relaxation_time_1e10_W_per_m_K2_s": {"300 K": 9.8, "600 K": 24, "900 K": 35}, "doping_at_that_power_factor_per_cm3": {"300 K": 4e+20, "600 K": 6e+20, "900 K": 9e+20}, "seebeck_coefficient_at_that_power_factor_microvolt_per_K": {"300 K": -117, "600 K": -152, "900 K": -167}, "gap_of_these_bands_eV": 4.54}, "ground_state": {"method": "r²SCAN", "program": "dft", "energy_above_hull_meV_per_atom": 0, "magnetic_order": "none"}, "notes_on_the_results": {"notes": ["The bands are r²SCAN's, corrected by a fit to HSE06's own levels at 49 k-points. Near the edges the fit misses a point that is left out of it by about 2 meV, on average.", "The bands have a gap of 4.54 eV, against a gap of 3.42 eV in r²SCAN with spin–orbit coupling.", "Within 0.3 eV of their bottom, the conduction bands have minima at Γ (one valley) and at Γ (one valley, 0.04 eV higher)."]}, "run_times": {"this_property": ["r²SCAN+SOC single point with band energies, 3 runs (12 atoms, 4×4×4 k-mesh): from 6 s (bands at 6 k-points) to 15 s (bands at 49 k-points) on 16 vCPUs (AMD EPYC), summing to 32 s.", "Gaussian-process model of a hybrid's correction to the bands, 3 runs: 1 s each on 4 vCPUs (AMD EPYC), summing to 3 s.", "HSE06+SOC single point with band energies, 2 runs (12 atoms, 18 k-points, light settings): 91 s (bands at 19 k-points) and 1.9 min (bands at 24 k-points) on 16 vCPUs (AMD EPYC).", "BoltzTraP2, band interpolation and Boltzmann transport (12 atoms, 11 bands, 60 irreducible k-points): 5 s on 4 vCPUs (AMD EPYC).", "BoltzTraP2, band interpolation and search for valleys (12 atoms, 11 bands, 60 irreducible k-points): 2 s on 4 vCPUs (AMD EPYC).", "Together these used 64 vCPU-minutes."]}}